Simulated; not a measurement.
{"formula": "La7In", "space_group": "Fm-3m", "property": "Bader charges", "method": {"name": "r²SCAN, with Bader's analysis of the density", "program": "our DFT code", "known_error": "In our tests on over 100 crystals, our DFT code's and VASP's mean charges of an element differed by 0.01 e in the median, and by about 0.3 e at most, in perchlorates, where our DFT code's match a calculation with all the electrons."}, "notes": ["Sites are numbered by element in the order of the structure's list, and are given only where an element's atoms differ by 0.05 e or more.", "A Bader charge is not an oxidation state: in a salt it's usually smaller, and in an alloy it also counts how the atoms share the space.", "Our own script averages the atoms' charges, and gives any maximum of the density on a bond between two like atoms of a non-metal or metalloid to those atoms.", "Electrons between the atoms, as in an electride, count as an atom's unless the density has a maximum there."], "values": {"mean_charges_e": {"La": 0.22, "In": -1.54}, "charges_of_unlike_sites_e": {"La1": -0.14, "La2": 0.28}, "mean_basin_volumes_Å3": {"La": 33.1, "In": 41.2}}, "structure": {"cell": {"a": 10.298}, "sites": [["La", "4a", 0, 0, 0], ["La", "24d", 0, 0.25, 0.25], ["In", "4b", 0.5, 0.5, 0.5]], "relaxed_in": "r²SCAN", "starting_structure": "a calculated one from the Alexandria database"}, "ground_state": {"method": "r²SCAN", "program": "our DFT code", "energy_above_hull_meV_per_atom": 47, "magnetic_order": "none"}, "run_times": {"this_property": ["Our DFT code, r²SCAN single point with Bader charges (8 atoms, 7×7×7 k-mesh): 10 s on 4 vCPUs (AMD EPYC)."]}}